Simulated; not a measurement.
{"formula": "SnSbSe3", "space_group": "R3m", "property": "optical response and colour of a metal", "method": {"name": "r²SCAN+rVV10", "program": "dft", "known_error": "In our tests on 21 metals, its reflectance near 633 nm missed the measured one by 4 percentage points in the median, but by 19 to 28 in copper, TiN and AuAl₂, and in an earlier test by 38 in VN."}, "notes": ["The spectrum is that of independent particles, without local fields or spin–orbit coupling. The free electrons' damping isn't calculated, but taken as 0.1 eV. The transitions between bands are smeared by 0.1 eV, and their lifetimes, which would smooth peaks and dips, are left out.", "A reflectance is a flat surface's at normal incidence, and the colour is that of its mirror reflection in daylight. They and ε are means over polarisations. The film is free-standing and has that mean ε, and the sunlight is AM1.5G. The sphere is far smaller than the wavelength, and a value for a range is a mean over photon energy.", "Local fields would change ε most for light polarised perpendicular to its layers.", "The lowest plasmon is taken as the first energy at which ε₁ rises through zero with an ε₂ under 2, or under 5 if that zero is sharp. The strongest peak of energy loss can lie far higher. Over 8 eV ε₁ often grazes zero, so the plasmon can be many eV wide, and another zero could have counted. Its energy hasn't been tested against measurement."], "structure": {"cell": {"a": 3.988, "c": 28.728}, "sites": [["Sn", "3a", 0, 0, 0], ["Sb", "3a", 0, 0, 0.2025], ["Se", "3a", 0, 0, 0.3855], ["Se", "3a", 0, 0, 0.6004], ["Se", "3a", 0, 0, 0.8142]], "relaxed_in": "r²SCAN+rVV10", "starting_structure": "a calculated one, made by putting other elements into a structure from the Materials Project or the Crystallography Open Database and relaxing it with the learned potential PET-OMat"}, "values": {"unscreened_plasma_energy_of_free_electrons_eV": 3.07, "least_unscreened_plasma_energy_over_polarisations_eV": 2.98, "polarisation_of_plasmon_and_onset": "none, as they are those of the mean ε", "lowest_plasmon_eV": 17.36, "interband_onset_eV": 0.38, "reflectance_percent": {"450 nm": 49, "550 nm": 50, "633 nm": 50, "650 nm": 49}, "permittivity_at_633_nm": {"ε1": 20, "ε2": 21}, "interband_ε2": {"0.5 eV": 6.3, "0.75 eV": 31, "1 eV": 14, "1.25 eV": 4.6, "1.5 eV": 4.0, "2 eV": 22, "3 eV": 25, "5 eV": 5.4}, "colour_CIELAB": {"L*": 76, "a*": -1, "b*": 0, "C*": 1}, "sunlight_absorbed_by_an_opaque_piece_percent": 53, "daylight_through_a_10_nm_film_percent": 19, "width_of_hyperbolic_range_eV": 0.0, "absorption_of_a_small_sphere_in_water_um2_per_um3": {"400 to 700 nm": 8.3, "700 to 1350 nm": 4.5}, "mean_interband_ε2_from_800_to_2500_nm": 13}, "ground_state": {"method": "r²SCAN+rVV10", "program": "dft", "energy_above_hull_meV_per_atom": 49, "magnetic_order": "none"}, "notes_on_the_results": {"notes": ["The free electrons' plasma energy is 3.07 eV (3.1 across c and 3.0 along c). The mean ε₁ first rises through zero at 0.49 eV, but with an ε₂ of 13 that is too damped to count as a plasmon. The lowest zero that is sharp, or has little loss, is the plasmon at 17.36 eV. By axis, the lowest plasmons are: 7.73 eV (a zero at 0.47 eV is too damped) across c and none under 8 eV (a zero at 0.56 eV is too damped) along c.", "Up to 8 eV, the mean ε₂ of the transitions between bands has local peaks of 31 at 0.8 eV and 26 at 3.1 eV. It first reaches 1 at 0.38 eV. A clear window, in which it stays under 1 just above the plasmon, is looked for only where the plasmon lies under 5 eV.", "At 633 nm, depending on the polarisation, it reflects 52% across c and 47% along c, a contrast of 5 points.", "Between 0.5 and 5 eV, a small sphere of it in water absorbs with its most prominent peak at 1.13 eV, where its cross-section for each volume is 10 μm² per μm³ and ε is −0.70 + 8.2i for the polarisation that absorbs most. By 5 eV that cross-section has risen further, to 82. The sphere's plasmon needs ε₁ near −3.5 and a small ε₂.", "From 0.81 eV to 1.14 eV, ε₁ is negative for one polarisation and positive for another, and that is the widest of several such stretches. But to count as hyperbolic it has to be larger in size than ε₂ in both, and no such range is 0.05 eV wide. Within that stretch it comes nearest at 0.95 eV, where ε is −9.3 + 21i across c and 6.7 + 15i along c."]}, "run_times": {"this_property": ["r²SCAN+rVV10 single point with independent-particle optics (5 atoms, 578 k-points, 289-point k-mesh for the optics, 76 bands, k·p interpolation between the k-points): 3.1 min on 4 vCPUs (AMD EPYC 7R43)."]}}